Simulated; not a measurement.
{"step": "SiH3CH3* → CH3* + SiH3*", "face": "IrSi(011)", "about": "Part of a network of reactions for the thermal atomic layer deposition of IrSi on itself. The slab was cut from the crystal at rev-vdW-DF2's lattice (a = 5.556, b = 3.295, c = 6.265 Å), and is 7.4 Å thick, with its lowest 50% of atoms held and Si outermost. In rev-vdW-DF2 it had the lowest surface energy, by only 1 to 3%, of 38 endings of 9 low-index faces that aren't polar, each in its smallest cell, at chemical potentials midway between those of the film's equilibria with its two neighbouring solids. In rev-vdW-DF2's tests of this slab with Cl, CO and an adatom, a finer k-mesh than the energies' moved an energy of adsorption by up to 0.03 eV (1.6%), and more held layers by 0.07 eV (4.1%), where the percentages are of those energies' mean size.", "method": "Plane-wave PAW DFT in our DFT code. rev-vdW-DF2 made the structures and vibrations, from starts that learned potentials proposed, and r²SCAN+rVV10, optB88-vdW and RPBE are single points on those structures. optB88-vdW is close kin to rev-vdW-DF2, so their agreement shows little, and RPBE has no dispersion, so it binds large fragments too weakly. A star marks what is adsorbed. Each fragment is alone in its cell on a clean face, where a film that grows is crowded and rough. Energies are electronic, with no zero-point energy unless they say so. The slab is Ir48Si48, with its lowest 48 atoms held, in a cell of 1.57 nm² by 25 Å, with a dipole correction. Its k-mesh is 2×2 shifted for structures and 2×2 shifted for energies, which are extrapolated from a Gaussian smearing of 0.2 eV. Each energy had a search for lower electronic states. rev-vdW-DF2's also tested for a magnet, and the other methods have spin only where it found one. Wavenumbers are with the slab held still, so by the reduced mass the stretch of a bond to one of its atoms is too low, by up to about half where that atom is much the lighter. Reactants and products are each at their lowest found, and apart, from runs that aren't among those timed here. For a metal complex that any cycle doses, a whole silane, H2, O2, O3 and N2O, that is only among the forms in which it lands from the gas. Free molecules and solids were relaxed in rev-vdW-DF2 too, in cells and meshes of their own, and each method has one cutoff for them and the slab. Atoms count as bonded within 1.22 times the sum of their covalent radii plus 0.1 Å, and hollows of different stacking aren't told apart.", "search": "The learned potential PET-MAD began 36 scans and 80 guesses with the bonds half made, and refined the lowest, which it also tried at 24 other places. Another learned potential climbed from 32 copies of the lowest tops. DFT tried 3 of the lowest paths, and a lower one may exist. Moves between sites and conformers are taken to be faster than the step. One calculator jumped between all these structures, which is the likely cause of any warning on its trajectory's energy.", "known_errors": ["Against 15 barriers of small molecules on Ru, Rh, Ir and NiAl, derived from measurements (three are those of functionals that match molecular beams, one of them RPBE), the mean absolute error was 0.41 eV (46% of the mean size) in rev-vdW-DF2, 0.50 (55%) in r²SCAN+rVV10, 0.35 (39%) in optB88-vdW and 0.16 (18%) in RPBE. On average rev-vdW-DF2 put the 7 from the gas 0.56 eV (77%) too low, the 5 splittings on the surface 0.29 eV (31%) too low and the 3 recombinations 0.28 eV (22%) too high. In rev-vdW-DF2, 29 differences between them of over 0.2 eV (0.87 on average) were 58% off, and 86% had the right sign. So rev-vdW-DF2 missed our pass mark (0.2 eV and 25%, with differences under 50% off and 85% right in sign). RPBE met it. Trends between faces are barely tested. No measured case had a halogen, a precursor or a large ligand, or was on Mo or a silicide.", "A random 162 steps were searched again on PET-MAD alone, about three times as hard and from another seed. In rev-vdW-DF2 its top was over 0.1 eV lower (about 14% of a typical barrier) in 24, and that much higher in 11. Only 10 of the lower ones were converged saddles that lead to the products, and those were at most 0.5 eV lower.", "As a test of the program alone, VASP made r²SCAN+rVV10 single points on the same structures for 1099 steps of smaller fragments without spin. Its barriers differed from our DFT code's by a mean 0.004 eV (0.6% of their mean size), and by at most 0.03."], "outcome": "The top is a saddle that was converged on DFT's forces, with a negative curvature along its mode. DFT relaxations from its two sides gave the structures before and after it. Those could stop at 0.05 eV/Å, so either may be a shelf and no true minimum.", "top_above_the_reactants_eV": {"rev-vdW-DF2": 1.51, "r²SCAN+rVV10": 1.5, "optB88-vdW": 1.61, "RPBE": 1.75, "range": "0.25 eV, 16% of their mean size (0.11 eV without RPBE)"}, "top_above_the_free_molecule_eV": {"rev-vdW-DF2": 1.12, "r²SCAN+rVV10": 1.01, "optB88-vdW": 1.2, "RPBE": 1.89, "range": "0.88 eV, 67% of their mean size (0.19 eV without RPBE)", "signs": "agree"}, "reaction_energy_eV": {"rev-vdW-DF2": -1.53, "r²SCAN+rVV10": -1.81, "optB88-vdW": -1.36, "RPBE": -1.3, "range": "0.51 eV, 34% of their mean size (0.45 eV without RPBE)", "signs": "agree"}, "rates": {"about": "By transition-state theory, at kT/h over the highest in free energy of the top and the two sides, with no tunnelling, diffusion or count of equivalent paths. Where two fragments meet, a constant is per site, and is to be multiplied by both coverages. The adsorbate's atoms vibrate harmonically on a rigid slab, with imaginary modes and those under 50 cm⁻¹ raised to that, which understates the entropy of what is loosely bound.", "°C": [200, 300, 400], "forward": {"rev-vdW-DF2_zero_point_change_to_the_top_eV": -0.06, "rev-vdW-DF2_prefactor_over_the_top_at_300_°C_per_s": "9.0e+11", "log10_rate_constant_per_s": {"rev-vdW-DF2": [-3.5, -0.8, 1.1], "r²SCAN+rVV10": [-3.4, -0.7, 1.2], "optB88-vdW": [-4.6, -1.7, 0.4], "RPBE": [-6.1, -2.9, -0.7], "range": [2.7, 2.2, 1.9], "range_without_RPBE": [1.2, 1.0, 0.8]}}, "backward": {"rev-vdW-DF2_zero_point_change_to_the_top_eV": -0.04, "rev-vdW-DF2_prefactor_over_the_top_at_300_°C_per_s": "2.1e+13", "log10_rate_constant_per_s": {"rev-vdW-DF2": [-18.7, -13.0, -9.1], "r²SCAN+rVV10": [-21.6, -15.4, -11.1], "optB88-vdW": [-17.9, -12.4, -8.5], "RPBE": [-18.8, -13.1, -9.1], "range": [3.7, 3.0, 2.6], "range_without_RPBE": [3.7, 3.0, 2.6]}}, "from_the_gas": {"about": "Of an ideal gas that is trapped at every collision, and then either leaves or takes this step, on 15 sites a nm².", "collisions_per_site_and_s_at_10_Pa": [12000.0, 11000.0, 10000.0], "log10_chance_per_collision": {"rev-vdW-DF2": [-15.1, -12.9, -11.3], "r²SCAN+rVV10": [-13.9, -11.9, -10.5], "optB88-vdW": [-15.9, -13.6, -11.9], "RPBE": [-23.2, -19.6, -17.1], "range": [9.3, 7.7, 6.6], "range_without_RPBE": [2.0, 1.7, 1.4]}}}, "in_rev-vdW-DF2": {"apart": {"SiH3CH3*": "no bond to the slab", "CH3*": "C to 1 Si", "SiH3*": "Si to 2 Ir; H to 1 Ir"}, "along_the_path": {"before": {"eV_against_the_top_on_the_structures_mesh": -1.55, "parting_C1–Si5_Å": 1.87, "bonded": "H to 1 Ir"}, "top": {"eV_against_the_top_on_the_structures_mesh": 0.0, "parting_C1–Si5_Å": 2.38, "bonded": "C to 1 Si"}, "after": {"eV_against_the_top_on_the_structures_mesh": -3.24, "parting_C1–Si5_Å": 3.46, "bonded": "C to 1 Si; Si to 2 Ir; H to 1 Si"}}, "at_the_top": {"bonds_to_the_slab_Å": {"C1–Si(s)": [1.96]}, "own_bonds_Å": {"C1–H2": 1.1, "C1–H3": 1.12, "C1–H4": 1.11, "C1–Si5": 2.38, "Si5–H6": 1.49, "Si5–H7": 1.48, "Si5–H8": 1.49}, "bader_charge_e": -0.12, "bader_charges_e": {"C1": -0.7, "H2": 0.06, "H3": -0.02, "H4": 0.05, "Si5": 2.38, "H6": -0.64, "H7": -0.62, "H8": -0.64}, "work_function_eV": {"clean": 4.95, "with_it": 4.27}, "largest_move_of_a_slab_atom_Å": 0.11, "wavenumbers_cm-1": "261i 52 102 113 134 209 282 346 416 513 680 751 836 891 924 979 1285 1383 2131 2175 2203 2757 2934 2998", "structure_Å": "C1 0.00 0.00 1.99; H2 0.58 0.47 2.80; H3 0.02 -1.11 2.13; H4 -0.96 0.54 1.87; Si5 -1.91 -1.27 2.63; H6 -1.83 -0.63 3.97; H7 -3.12 -0.87 1.87; H8 -1.60 -2.72 2.74; Si(s) 0.52 -0.07 0.10"}}, "notes": ["SiH3CH3* is taken as it lands from the gas, with no full bond from its Si to the slab. A form with one may be much lower, and may be the one in which it lands on another face.", "Past the top further bonds part, to give CH3* + SiH2* + H*, so the path doesn't end at the equation's products, and any backward rate follows only from detailed balance.", "In RPBE the reactant lies above the free molecule at this structure, so that method's rates here mean little."], "doubts": ["Some of these results are doubtful; see the notes after them."], "notes_on_the_results": {"doubts": ["On PET-MAD the molecule broke as it landed in 8 of 40 tries, so it probably also has a faster way to split than this one."]}, "run_times": ["a search for a fragment's poses with the learned potential PET-MAD (104 atoms): 305 s on 16 vCPUs (AMD EPYC).", "a search for a step's saddles with the learned potential PET-MAD (104 atoms): 5,036 s on 16 vCPUs (AMD EPYC).", "rev-vdW-DF2 search for a saddle and its ends in our DFT code, with the learned potential PET-MAD choosing the steps, 2 runs (104 atoms): 1,105 to 2,695 s each on 16 vCPUs (AMD EPYC, Intel Xeon).", "rev-vdW-DF2 relaxation of a slab in our DFT code (96 atoms): 55 s on 16 vCPUs (AMD EPYC).", "rev-vdW-DF2 single point on a slab in our DFT code, with a search for lower electronic states, 3 runs (96 to 104 atoms): 29 to 920 s each on 16 vCPUs (AMD EPYC, Intel Xeon).", "r²SCAN+rVV10 single point on a slab in our DFT code, with a search for lower electronic states, 2 runs (96 to 104 atoms): 116 to 135 s each on 16 vCPUs (AMD EPYC).", "optB88-vdW single point on a slab in our DFT code, with a search for lower electronic states, 2 runs (96 to 104 atoms): 31 to 77 s each on 16 vCPUs (AMD EPYC).", "RPBE single point on a slab in our DFT code, with a search for lower electronic states, 2 runs (96 to 104 atoms): 21 to 99 s each on 16 vCPUs (AMD EPYC, Intel Xeon).", "searches for saddles and their ends with a learned potential, and not DFT (104 atoms): 34 s on one shared H100.", "rev-vdW-DF2 force constants of an adsorbate by finite differences in our DFT code, 2 runs (104 atoms): 346 to 509 s each on 16 vCPUs (AMD EPYC)."]}